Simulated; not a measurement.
{"formula": "Zr2Ni21B6", "space_group": "Fm-3m", "property": "phonon spectrum", "method": {"name": "harmonic phonons by finite displacements in r²SCAN", "program": "The DFT code for the forces and phonopy 4.13 for the interpolation, with our own scripts for the force constants and sums", "known_error": "In our tests on crystals that r²SCAN makes metals without moments, the entropy at 298 K was typically 2% from the measured one and at worst 13% too low (13 crystals), the highest optical frequency at Γ, without any longitudinal shift, typically 4% and at worst 14% (14), and the zone's boundary wasn't tested."}, "notes": ["The force constants are from frozen waves at 3 distinct wavevectors, on a superlattice that is at least 14 Å across.", "The electrons are smeared by 0.15 eV, which weakens any anomaly that comes from the Fermi surface.", "The sums over the modes are given whether or not the crystal survives to each temperature, and leave out anharmonicity, thermal expansion and the electrons' part.", "The k-points can move a metal's low modes far: in our tests a denser mesh raised one by half in one metal, and made a large imaginary one real in another.", "An instability that the Fermi surface causes between the calculated wavevectors could be missed, as could a weak one to a uniform strain.", "The Debye temperature is that of a Debye spectrum with the same mean frequency, and can lie far from the usual one, which rests on the sound waves.", "The dispersion's lines are in the reciprocal axes of the conventional cell, and run from Γ up to the wave that doubles the primitive cell. A point with * is interpolated, which is least sure for the lowest branches, and can make a real mode imaginary."], "structure": {"cell": {"a": 10.497}, "sites": [["Zr", "8c", 0.25, 0.25, 0.25], ["Ni", "4a", 0, 0, 0], ["Ni", "32f", 0.386, 0.386, 0.386], ["Ni", "48h", 0, 0.1695, 0.1695], ["B", "24e", 0.2686, 0, 0]], "relaxed_in": "r²SCAN", "starting_structure": "a measured one from the Crystallography Open Database"}, "values": {"has_imaginary_modes": false, "highest_frequency_cm-1": 563, "optical_frequencies_at_gamma_cm-1": [122, 122, 122, 132, 132, 132, 134, 134, 134, 149, 149, 155, 155, 155, 167, 167, 167, 172, 172, 172, 172, 181, 185, 185, 186, 186, 186, 190, 190, 190, 190, 190, 191, 191, 191, 216, 216, 216, 223, 223, 223, 239, 241, 241, 241, 261, 261, 261, 262, 262, 262, 266, 266, 270, 272, 272, 272, 287, 287, 287, 294, 294, 294, 300, 305, 305, 462, 462, 466, 466, 466, 503, 511, 511, 511, 540, 540, 540, 552, 552, 552, 561, 561, 561], "frequencies_at_zone_boundary_cm-1": {"L": [81, 81, 84, 84, 116, 121, 121, 137, 138, 143, 144, 144, 156, 156, 157, 160, 160, 162, 162, 165, 167, 167, 177, 177, 178, 178, 179, 182, 182, 183, 183, 188, 192, 193, 203, 210, 210, 211, 211, 211, 214, 214, 217, 222, 222, 230, 230, 235, 241, 248, 248, 259, 259, 262, 268, 268, 268, 280, 285, 285, 285, 285, 290, 291, 300, 300, 300, 300, 300, 461, 461, 465, 465, 474, 490, 521, 522, 522, 530, 537, 537, 542, 542, 547, 557, 557, 563], "X": [92, 92, 100, 102, 102, 120, 125, 125, 129, 129, 149, 149, 153, 156, 157, 157, 160, 160, 163, 169, 172, 175, 176, 178, 181, 183, 185, 187, 187, 187, 195, 195, 198, 198, 201, 201, 206, 206, 211, 211, 212, 212, 216, 218, 225, 233, 233, 235, 239, 239, 250, 250, 253, 257, 257, 263, 280, 282, 282, 286, 286, 286, 287, 291, 297, 297, 300, 301, 311, 458, 467, 467, 469, 469, 492, 512, 527, 527, 536, 539, 539, 542, 544, 544, 556, 556, 560]}, "dispersion_cm-1": {"(ζ, 0, 0)": {"ζ = 0": [0, 0, 0, 122, 122, 122, 132, 132, 132, 134, 134, 134, 149, 149, 155, 155, 155, 167, 167, 167, 172, 172, 172, 172, 181, 185, 185, 186, 186, 186, 190, 190, 190, 190, 190, 191, 191, 191, 216, 216, 216, 223, 223, 223, 239, 241, 241, 241, 261, 261, 261, 262, 262, 262, 266, 266, 270, 272, 272, 272, 287, 287, 287, 294, 294, 294, 300, 305, 305, 462, 462, 466, 466, 466, 503, 511, 511, 511, 540, 540, 540, 552, 552, 552, 561, 561, 561], "ζ = 1/2*": [51, 51, 99, 109, 120, 120, 124, 124, 126, 140, 140, 146, 146, 146, 155, 155, 156, 161, 161, 165, 170, 174, 174, 176, 177, 177, 184, 185, 186, 187, 187, 194, 194, 194, 203, 203, 204, 212, 212, 215, 215, 216, 222, 222, 222, 231, 231, 238, 247, 252, 255, 255, 259, 261, 261, 270, 277, 278, 278, 281, 286, 286, 289, 290, 296, 296, 299, 303, 308, 459, 464, 466, 466, 468, 497, 511, 519, 519, 538, 539, 539, 546, 546, 547, 559, 559, 560], "ζ = 1": [92, 92, 100, 102, 102, 120, 125, 125, 129, 129, 149, 149, 153, 156, 157, 157, 160, 160, 163, 169, 172, 175, 176, 178, 181, 183, 185, 187, 187, 187, 195, 195, 198, 198, 201, 201, 206, 206, 211, 211, 212, 212, 216, 218, 225, 233, 233, 235, 239, 239, 250, 250, 253, 257, 257, 263, 280, 282, 282, 286, 286, 286, 287, 291, 297, 297, 300, 301, 311, 458, 467, 467, 469, 469, 492, 512, 527, 527, 536, 539, 539, 542, 544, 544, 556, 556, 560]}, "(ζ, ζ, 0)": {"ζ = 0": [0, 0, 0, 122, 122, 122, 132, 132, 132, 134, 134, 134, 149, 149, 155, 155, 155, 167, 167, 167, 172, 172, 172, 172, 181, 185, 185, 186, 186, 186, 190, 190, 190, 190, 190, 191, 191, 191, 216, 216, 216, 223, 223, 223, 239, 241, 241, 241, 261, 261, 261, 262, 262, 262, 266, 266, 270, 272, 272, 272, 287, 287, 287, 294, 294, 294, 300, 305, 305, 462, 462, 466, 466, 466, 503, 511, 511, 511, 540, 540, 540, 552, 552, 552, 561, 561, 561], "ζ = 1/2*": [70, 70, 103, 105, 113, 118, 119, 135, 135, 137, 140, 142, 147, 152, 157, 159, 160, 162, 165, 167, 169, 170, 173, 176, 179, 180, 181, 182, 183, 189, 189, 193, 193, 200, 202, 204, 207, 209, 210, 213, 213, 218, 218, 223, 223, 226, 226, 238, 242, 250, 251, 252, 256, 260, 261, 272, 275, 277, 280, 286, 287, 288, 290, 290, 297, 299, 300, 300, 305, 461, 461, 466, 467, 472, 492, 518, 520, 522, 534, 538, 540, 542, 544, 545, 556, 560, 561], "ζ = 1": [92, 92, 100, 102, 102, 120, 125, 125, 129, 129, 149, 149, 153, 156, 157, 157, 160, 160, 163, 169, 172, 175, 176, 178, 181, 183, 185, 187, 187, 187, 195, 195, 198, 198, 201, 201, 206, 206, 211, 211, 212, 212, 216, 218, 225, 233, 233, 235, 239, 239, 250, 250, 253, 257, 257, 263, 280, 282, 282, 286, 286, 286, 287, 291, 297, 297, 300, 301, 311, 458, 467, 467, 469, 469, 492, 512, 527, 527, 536, 539, 539, 542, 544, 544, 556, 556, 560]}, "(ζ, ζ, ζ)": {"ζ = 0": [0, 0, 0, 122, 122, 122, 132, 132, 132, 134, 134, 134, 149, 149, 155, 155, 155, 167, 167, 167, 172, 172, 172, 172, 181, 185, 185, 186, 186, 186, 190, 190, 190, 190, 190, 191, 191, 191, 216, 216, 216, 223, 223, 223, 239, 241, 241, 241, 261, 261, 261, 262, 262, 262, 266, 266, 270, 272, 272, 272, 287, 287, 287, 294, 294, 294, 300, 305, 305, 462, 462, 466, 466, 466, 503, 511, 511, 511, 540, 540, 540, 552, 552, 552, 561, 561, 561], "ζ = 1/4*": [44, 44, 87, 113, 113, 119, 123, 123, 134, 142, 142, 142, 147, 153, 153, 156, 156, 164, 168, 168, 168, 168, 174, 176, 177, 177, 183, 183, 184, 187, 187, 190, 191, 199, 199, 201, 207, 207, 213, 213, 216, 216, 222, 222, 222, 234, 234, 238, 249, 253, 253, 261, 261, 263, 266, 266, 270, 278, 280, 280, 287, 287, 288, 293, 295, 295, 300, 304, 304, 461, 461, 466, 466, 469, 498, 514, 515, 515, 536, 539, 539, 547, 547, 549, 559, 559, 563], "ζ = 1/2": [81, 81, 84, 84, 116, 121, 121, 137, 138, 143, 144, 144, 156, 156, 157, 160, 160, 162, 162, 165, 167, 167, 177, 177, 178, 178, 179, 182, 182, 183, 183, 188, 192, 193, 203, 210, 210, 211, 211, 211, 214, 214, 217, 222, 222, 230, 230, 235, 241, 248, 248, 259, 259, 262, 268, 268, 268, 280, 285, 285, 285, 285, 290, 291, 300, 300, 300, 300, 300, 461, 461, 465, 465, 474, 490, 521, 522, 522, 530, 537, 537, 542, 542, 547, 557, 557, 563]}}, "density_of_states": {"bin_width_cm-1": 40, "percent_of_modes": [0, 1, 6, 12, 20, 16, 11, 13, 0, 0, 0, 6, 3, 11, 1]}, "mean_frequency_cm-1": 269, "mean_frequency_by_element_cm-1": {"Zr": 173, "Ni": 213, "B": 495}, "debye_temperature_of_the_mean_frequency_K": 515, "widest_gap_cm-1": 147, "branch_groups": [{"branches": 69, "range_cm-1": [0, 311], "kinetic_energy_percent": {"Ni": 89}}, {"branches": 5, "range_cm-1": [458, 474], "kinetic_energy_percent": {"B": 88, "Ni": 12}}, {"branches": 1, "range_cm-1": [490, 503], "kinetic_energy_percent": {"B": 94}}, {"branches": 12, "range_cm-1": [511, 563], "kinetic_energy_percent": {"B": 94}}], "zero_point_energy_meV_per_atom": 49.9, "vibrational_free_energy_meV_per_atom": {"50 K": 50, "100 K": 48, "200 K": 37, "298 K": 17, "600 K": -84, "1000 K": -276}, "vibrational_entropy_J_per_K_mol_atoms": {"50 K": 1.0, "100 K": 5.5, "200 K": 15.6, "298 K": 23.6, "600 K": 39.6, "1000 K": 52.0}, "isochoric_heat_capacity_J_per_K_mol_atoms": {"50 K": 3.1, "100 K": 10.5, "200 K": 18.3, "298 K": 21.3, "600 K": 23.9, "1000 K": 24.6}, "isochoric_specific_heat_at_298_K_J_per_g_K": 0.418, "mean_on_site_force_constant_N_per_m": {"Zr": 180, "Ni": 175, "B": 161}, "rms_displacement_along_one_axis_at_298_K_Å": {"Zr": 0.066, "Ni": 0.067, "B": 0.074}, "rms_displacement_along_one_axis_at_0_K_Å": {"Zr": 0.035, "Ni": 0.039, "B": 0.059}}, "ground_state": {"method": "r²SCAN", "program": "dft", "energy_above_hull_meV_per_atom": 0, "magnetic_order": "none"}, "notes_on_the_results": {"notes": ["The zone's boundary is listed only where a wave doubles the cell. The softest mode there has 84% of its kinetic energy on Ni and 14% on Zr, and moves the atoms mostly across the wavevector. Ni moves furthest."]}, "run_times": {"this_property": ["r²SCAN single point, 26 runs: from 23 s (29 atoms, 8×8×8 k-mesh) to 11 min (58 atoms, 256 k-points) on 16 vCPUs (AMD EPYC), summing to 2.9 h.", "phonopy, phonon spectrum and thermal properties from given force constants (29 atoms): 3 s on 4 vCPUs (AMD EPYC).", "phonopy, phonon density of states from given force constants (29 atoms): 2 s on 4 vCPUs (AMD EPYC).", "phonopy, phonon dispersion from given force constants (29 atoms): 2 s on 4 vCPUs (AMD EPYC).", "Together these used 46 vCPU-hours."]}}